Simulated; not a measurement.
{"material": "amorphous GeO₂", "defect": "Ni in place of Ge", "method": "These results are calculated by density functional theory, in the hybrid HSE06 unless a key names another functional. The film is modelled by 6 periodic cells, with no surface, which were chosen from 11 for a low energy and a wide gap. First the learned potential PET-MAD-S 1.6 quenched them from the melt at about 60 K/ps, with springs to keep hot anions from pairing. r²SCAN then aged each by keeping whichever of over 100 local disturbances lowered it, and r²SCAN+rVV10 relaxed it to zero stress. Plain r²SCAN then relaxed its atoms once more. Each site is a random Ge atom of a cell. The film only relaxes about the defect, and isn't melted or annealed with it, so an impurity that was there during growth may be bonded otherwise. Our plane-wave PAW DFT code relaxed each charge at fixed volume and spin, first in r²SCAN (500 eV) from distorted starts and from the neighbouring charges' structures, and then in HSE06 (450 eV) from the best of those, at the k-point (¼, ¼, ¼), with Γ too for the band edges. Spin–orbit coupling and zero-point motion are left out. Charged cells have Kumagai and Oba's correction, and vertical levels that of Gake et al., both in our own code, with the film's dielectric constants from perturbation theory in r²SCAN, at Γ in one to three of its cells.", "known_error": "In our tests, mostly on vacancies, H and main-group guests in oxides and nitrides, a site's thermodynamic level in HSE06 moved by 0.05 eV in VASP at the same structures (root mean square), by 0.2 in a cell four times as large, and by 0.2 with 60% more starts, which moved a mean of six sites by 0.1. Most hardly moved, and a few by 1 eV or more. Those starts moved HSE06's vertical levels by 0.4 eV, and formation energies in both HSE06 and r²SCAN by 0.2, apart from two sites in Si₃N₄. Where we compared them, HSE06's gaps of such cells lay from about 1.5 eV under measured ones (SiO₂ and AlN) to about 1 over (Nb₂O₅), so whether a level near an edge is in a real film's gap isn't settled.", "check_against_measurements": "In HSE06, eleven vertical levels in amorphous oxides were 0.9 eV from measured absorption, photoemission and detrapping energies (root mean square), which misses our bar of 0.6, though an absorption also has the attraction that these leave out. The error in a change was 1.2 eV, against 2.1 for predicting none. HSE06's thermodynamic levels in two silicate glasses failed against redox potentials in melts: under 80% of pairs were in order, and changes were worse than predicting none. A melt compensates each charge and these cells don't, and the errors follow the defect's charge, by about 1 eV for each unit.", "definitions": "A level is the Fermi level at which two relaxed charges are equal in energy, whatever barrier lies between them. A vertical level keeps the atoms of its first charge, and has no attraction between electron and hole. Each method's edges are its own highest filled and lowest empty levels of the same cell with nothing added. They can be tail states, and they and the film's own traps can lie on the miscoordinated atoms that a fast quench leaves. U is the level at which a charge gains an electron less that at which it loses one. It is given only at sites where every carrier is on or beside the defect, and the spin on the Ni changes in both steps with no bond between anions made or broken, so its mean needn't be the difference of the mean levels. A carrier counts as spread if under about half of it lies in a sphere of 15 atoms' volume. So small a cell can't hold a shallow, hydrogen-like state. A state with no unpaired electron is spin-restricted. Each method has its own state of each charge, which is the lowest that it found, except that one with a spread carrier has to be 0.7 eV lower to count, and one with a carrier trapped elsewhere 0.5 eV. Charges that weren't tried can be lower, as the film itself can trap further carriers. A bond is any contact within 0.45 Å of the covalent radii's sum that no third atom bridges at over 80°. Formation energies have the Fermi level at the method's own valence edge, and exchange atoms with fcc Ni and Ge. They leave out what the glass itself gained, where undoing the defect shows a gain. If the Ni held all the change, its formal valence would be the charge plus 4.", "charges_tried": ["+1", "0", "−1", "−2"], "charges_left_out_as_too_large_for_the_cell": ["−3"], "sites": 6, "levels": [{"charges": "+1/0", "above_valence_edge_in_hse06_ev": {"mean": 1.67, "standard_deviation": 0.48, "sites": 6}, "below_conduction_edge_in_hse06_ev": {"mean": 3.55, "standard_deviation": 0.51, "sites": 6}, "above_valence_edge_by_site_in_hse06_ev": [2.11, 0.77, 1.69, 2.07, 1.72, 1.69], "above_valence_edge_in_r2scan_ev": {"mean": 0.16, "standard_deviation": 0.09, "sites": 6}, "notes_on_hse06": ["At 1 of the 6 sites the spin changes on the atoms beside the Ni, and hardly on the Ni itself."]}, {"charges": "0/−1", "above_valence_edge_in_hse06_ev": {"mean": 1.92, "standard_deviation": 0.22, "sites": 6}, "below_conduction_edge_in_hse06_ev": {"mean": 3.31, "standard_deviation": 0.15, "sites": 6}, "above_valence_edge_by_site_in_hse06_ev": [2.26, 1.91, 2.01, 1.63, 1.94, 1.75], "above_valence_edge_in_r2scan_ev": {"mean": 1.61, "standard_deviation": 0.2, "sites": 6}, "notes_on_hse06": ["At 3 of the 6 sites the spin changes on the atoms beside the Ni, and hardly on the Ni itself."]}, {"charges": "−1/−2", "above_valence_edge_in_hse06_ev": {"mean": 4.4, "standard_deviation": 0.2, "sites": 6}, "below_conduction_edge_in_hse06_ev": {"mean": 0.82, "standard_deviation": 0.13, "sites": 6}, "above_valence_edge_by_site_in_hse06_ev": [4.67, 4.57, 4.34, 4.27, 4.13, 4.43], "above_valence_edge_in_r2scan_ev": {"mean": 3.83, "standard_deviation": 0.23, "sites": 6}}, {"charges": "+1/−1", "above_valence_edge_in_hse06_ev": {"mean": 1.8, "standard_deviation": 0.27, "sites": 6}, "below_conduction_edge_in_hse06_ev": {"mean": 3.43, "standard_deviation": 0.27, "sites": 6}, "above_valence_edge_by_site_in_hse06_ev": [2.19, 1.34, 1.85, 1.85, 1.83, 1.72], "above_valence_edge_in_r2scan_ev": {"mean": 0.88, "standard_deviation": 0.07, "sites": 6}}], "vertical_levels": [{"from_charge": "+1", "to_charge": "0", "above_valence_edge_in_hse06_ev": {"mean": 3.54, "standard_deviation": 0.94, "sites": 6}, "below_conduction_edge_in_hse06_ev": {"mean": 1.69, "standard_deviation": 0.97, "sites": 6}, "above_valence_edge_by_site_in_hse06_ev": [4.1, 1.81, 3.83, 4.39, 3.9, 3.19]}, {"from_charge": "0", "to_charge": "+1", "above_valence_edge_in_hse06_ev": {"mean": -0.21, "standard_deviation": 0.1, "sites": 4}, "below_conduction_edge_in_hse06_ev": {"mean": 5.48, "standard_deviation": 0.16, "sites": 4}, "above_valence_edge_by_site_in_hse06_ev": [-0.31, -0.07, -0.23, null, -0.24, null], "notes_on_hse06": ["At 4 of the 6 sites it lies within the valence band.", "At 2 of the 6 sites there is no value, as a carrier lay away from the defect, the orbital nearest the gap wasn't the defect's, the changed state wasn't found on it, or a calculation failed. The mean leaves such sites out."]}, {"from_charge": "0", "to_charge": "−1", "above_valence_edge_in_hse06_ev": {"mean": 3.12, "standard_deviation": 0.29, "sites": 6}, "below_conduction_edge_in_hse06_ev": {"mean": 2.11, "standard_deviation": 0.3, "sites": 6}, "above_valence_edge_by_site_in_hse06_ev": [3.36, 2.75, 3.18, 2.97, 3.53, 2.9]}, {"from_charge": "−1", "to_charge": "0", "above_valence_edge_in_hse06_ev": {"mean": 0.97, "standard_deviation": 0.22, "sites": 6}, "below_conduction_edge_in_hse06_ev": {"mean": 4.25, "standard_deviation": 0.15, "sites": 6}, "above_valence_edge_by_site_in_hse06_ev": [1.28, 1.1, 1.11, 0.77, 0.81, 0.78]}, {"from_charge": "−1", "to_charge": "−2", "above_valence_edge_in_hse06_ev": {"mean": 5.72, "standard_deviation": 0.19, "sites": 6}, "below_conduction_edge_in_hse06_ev": {"mean": -0.5, "standard_deviation": 0.09, "sites": 6}, "above_valence_edge_by_site_in_hse06_ev": [6.06, 5.86, 5.64, 5.59, 5.59, 5.62], "notes_on_hse06": ["At all 6 sites it lies within the conduction band."]}, {"from_charge": "−2", "to_charge": "−1", "above_valence_edge_in_hse06_ev": {"mean": 3.04, "standard_deviation": 0.39, "sites": 6}, "below_conduction_edge_in_hse06_ev": {"mean": 2.18, "standard_deviation": 0.33, "sites": 6}, "above_valence_edge_by_site_in_hse06_ev": [3.37, 3.33, 3.16, 2.35, 2.85, 3.21]}], "u_by_charge_in_hse06_ev": {"−1": {"mean": 2.47, "standard_deviation": 0.18, "sites": 3}}, "states_in_hse06": [{"charge": "+1", "sites_by_where_its_carriers_lie": {"on or beside the defect": 6}, "sites_where_it_is_the_lowest_of_the_charges_tried_somewhere_in_the_gap": 6, "sites_by_unpaired_electrons": {"3": 4, "1": 1, "5": 1}, "sites_by_element_with_most_spin": {"Ni": 6}, "sites_with_a_new_bond_between_anions": {"O–O": 5}, "spin_on_the_added_Ni_where_the_state_has_unpaired_electrons": {"mean": 1.9, "standard_deviation": 0.18, "sites": 6}, "bonds_of_the_added_Ni": {"O": {"mean_number": 3.8, "mean_length_angstrom": 1.91}}, "formation_energy_in_r2scan_ev": {"mean": 4.43, "standard_deviation": 0.21, "sites": 6}}, {"charge": "0", "sites_by_where_its_carriers_lie": {"on or beside the defect": 6}, "sites_where_it_is_the_lowest_of_the_charges_tried_somewhere_in_the_gap": 5, "sites_by_unpaired_electrons": {"2": 4, "4": 2}, "sites_by_element_with_most_spin": {"Ni": 6}, "spin_on_the_added_Ni_where_the_state_has_unpaired_electrons": {"mean": 1.76, "standard_deviation": 0.43, "sites": 6}, "bonds_of_the_added_Ni": {"O": {"mean_number": 4.0, "mean_length_angstrom": 1.78}}, "formation_energy_in_r2scan_ev": {"mean": 4.59, "standard_deviation": 0.25, "sites": 6}}, {"charge": "−1", "sites_by_where_its_carriers_lie": {"on or beside the defect": 6}, "sites_where_it_is_the_lowest_of_the_charges_tried_somewhere_in_the_gap": 6, "sites_by_unpaired_electrons": {"3": 5, "1": 1}, "sites_by_element_with_most_spin": {"Ni": 6}, "spin_on_the_added_Ni_where_the_state_has_unpaired_electrons": {"mean": 1.94, "standard_deviation": 0.5, "sites": 6}, "bonds_of_the_added_Ni": {"O": {"mean_number": 4.0, "mean_length_angstrom": 1.82}}, "formation_energy_in_r2scan_ev": {"mean": 6.2, "standard_deviation": 0.2, "sites": 6}}, {"charge": "−2", "sites_by_where_its_carriers_lie": {"on or beside the defect": 6}, "sites_where_it_is_the_lowest_of_the_charges_tried_somewhere_in_the_gap": 6, "sites_by_unpaired_electrons": {"2": 6}, "sites_by_element_with_most_spin": {"Ni": 6}, "spin_on_the_added_Ni_where_the_state_has_unpaired_electrons": {"mean": 1.76, "standard_deviation": 0.01, "sites": 6}, "bonds_of_the_added_Ni": {"O": {"mean_number": 4.0, "mean_length_angstrom": 1.95}}, "formation_energy_in_r2scan_ev": {"mean": 10.03, "standard_deviation": 0.37, "sites": 6}}], "film": {"cells": 6, "atoms_in_a_cell": {"Ge": 36, "O": 72}, "atoms_of_all_its_cells_by_number_of_bonds_in_r2scan": {"Ge": {"4": 215, "5": 1}, "O": {"2": 431, "3": 1}}, "density_in_r2scan_rvv10_g_per_cm3": 3.62, "static_dielectric_constant_in_r2scan": 5.36, "electronic_dielectric_constant_in_r2scan": 2.6, "gap_in_hse06_ev": 5.22, "gap_in_r2scan_ev": 3.94, "cells_found_to_trap_one_hole_stably_with_nothing_added_in_hse06": "6 of 6", "level_of_that_hole_above_valence_edge_in_hse06_ev": {"mean": 0.5, "standard_deviation": 0.11, "sites": 6}, "cells_found_to_trap_one_electron_stably_with_nothing_added_in_hse06": "1 of 6"}, "run_times": ["a batch of r²SCAN relaxations in our DFT code, 118 runs (108 atoms): 17 to 1,825 s each on 16 vCPUs (AMD EPYC, Intel Xeon).", "a batch of r²SCAN single points in our DFT code, 6 runs (108 atoms): 11 to 20 s each on 16 vCPUs (AMD EPYC).", "a batch of HSE06 relaxations in our DFT code, 42 runs (108 atoms): 78 to 12,457 s each on 16 vCPUs (AMD EPYC).", "a batch of HSE06 single points in our DFT code, 12 runs (108 atoms): 38 to 8,834 s each on 16 vCPUs (AMD EPYC)."]}